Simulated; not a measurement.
{"step": "AlCl3* + CuI* → AlCl3I* + Cu*", "face": "θ-CuAl₂(101)", "about": "Part of a network of reactions for the thermal atomic layer deposition of CuAl2 on itself. The slab was cut from the crystal at rev-vdW-DF2's lattice (a = 6.044, c = 4.870 Å), and is 6.3 Å thick, with its lowest 42% of atoms held and Al and Cu outermost. In rev-vdW-DF2 its surface energy is 20% above that of the lowest face that was tried, (001), at chemical potentials midway between those of the film's equilibria with its two neighbouring solids. In rev-vdW-DF2's tests of this slab with Cl, CO and an adatom, a finer k-mesh than the energies' moved an energy of adsorption by up to 0.03 eV (2.5%), a wider cell (where the site was the same) by 0.01 eV (1.1%), and more held layers by 0.11 eV (10.4%), where the percentages are of those energies' mean size. By rev-vdW-DF2's static energies this ending would take up more Al even at the film's Al-poor limit, so a lone fragment here binds to a face that would probably be partly covered. The film is taken to be this form of the crystal, though it may grow in another, or be amorphous.", "method": "Plane-wave PAW DFT in our DFT code. rev-vdW-DF2 made the structures and vibrations, from starts that learned potentials proposed, and r²SCAN+rVV10, optB88-vdW and RPBE are single points on those structures. optB88-vdW is close kin to rev-vdW-DF2, so their agreement shows little, and RPBE has no dispersion, so it binds large fragments too weakly. A star marks what is adsorbed. Each fragment is alone in its cell on a clean face, where a film that grows is crowded and rough. Energies are electronic, with no zero-point energy unless they say so. The slab is Al48Cu24, with its lowest 30 atoms held, in a cell of 1.41 nm² by 22.5 Å, with a dipole correction. Its k-mesh is 2×2 shifted for structures and 3×3 shifted for energies, which are extrapolated from a Gaussian smearing of 0.2 eV. Each energy had a search for lower electronic states. rev-vdW-DF2's also tested for a magnet, and the other methods have spin only where it found one. Wavenumbers are with the slab held still, so by the reduced mass the stretch of a bond to one of its atoms is too low, by up to about half where that atom is much the lighter. Reactants and products are each at their lowest found, and apart, from runs that aren't among those timed here. For a metal complex that any cycle doses, a whole silane, H2, O2, O3 and N2O, that is only among the forms in which it lands from the gas. Atoms count as bonded within 1.22 times the sum of their covalent radii plus 0.1 Å, and hollows of different stacking aren't told apart.", "search": "The learned potential PET-MAD began 18 scans and 40 guesses with the bonds half made, and refined the lowest, which it also tried at 24 other places. Another learned potential climbed from 32 copies of the lowest tops. DFT tried 2 of the lowest paths, and a lower one may exist. Moves between sites and conformers are taken to be faster than the step. One calculator jumped between all these structures, which is the likely cause of any warning on its trajectory's energy.", "known_errors": ["Against 15 barriers of small molecules on Ru, Rh, Ir and NiAl, derived from measurements (three are those of functionals that match molecular beams, one of them RPBE), the mean absolute error was 0.41 eV (46% of the mean size) in rev-vdW-DF2, 0.50 (55%) in r²SCAN+rVV10, 0.35 (39%) in optB88-vdW and 0.16 (18%) in RPBE. On average rev-vdW-DF2 put the 7 from the gas 0.56 eV (77%) too low, the 5 splittings on the surface 0.29 eV (31%) too low and the 3 recombinations 0.28 eV (22%) too high. In rev-vdW-DF2, 29 differences between them of over 0.2 eV (0.87 on average) were 58% off, and 86% had the right sign. So rev-vdW-DF2 missed our pass mark (0.2 eV and 25%, with differences under 50% off and 85% right in sign). RPBE met it. Trends between faces are barely tested. No measured case had a halogen, a precursor or a large ligand, or was on Mo or a silicide.", "In all 26 whole reactions that were checked against tabulated enthalpies (of metal halides, carbonyls and RuO₄), all four methods put the way from the gaseous precursor to the film too far uphill, by a mean 1.6 to 1.9 eV a molecule (47% to 57% of the mean size). Their spread doesn't show this error, and how it's shared among the steps is unknown.", "A random 162 steps were searched again on PET-MAD alone, about three times as hard and from another seed. In rev-vdW-DF2 its top was over 0.1 eV lower (about 14% of a typical barrier) in 24, and that much higher in 11. Only 10 of the lower ones were converged saddles that lead to the products, and those were at most 0.5 eV lower.", "As a test of the program alone, VASP made r²SCAN+rVV10 single points on the same structures for 1099 steps of smaller fragments without spin. Its barriers differed from our DFT code's by a mean 0.004 eV (0.6% of their mean size), and by at most 0.03."], "outcome": "On the lowest proposed path DFT couldn't converge this step's saddle, so the barrier is only an estimate, which may be too high or too low. The top is no stationary point: DFT relaxed it with its reacting coordinates held where PET-MAD's path was highest, and with springs on any other bond within the adsorbate that was about to part. Its distances from the slab were held too, as a first relaxation slid away from that point or was otherwise unsound. ", "reaction_energy_eV": {"rev-vdW-DF2": 0.57, "r²SCAN+rVV10": 0.81, "optB88-vdW": 0.55, "RPBE": 0.76, "range": "0.26 eV, 39% of their mean size (0.26 eV without RPBE)", "signs": "agree"}, "in_rev-vdW-DF2": {"apart": {"AlCl3*": "Al to 1 Al and 1 Cu; Cl to 1 Al", "CuI*": "Cu to 5 Al and 1 Cu; I to 1 Al", "AlCl3I*": "Al to 1 Al and 1 Cu; Cl to 1 Al (×2); I to 1 Al", "Cu*": "Cu to 5 Al and 1 Cu"}, "at_the_top": {"bonds_to_the_slab_Å": {"Al1–Cu(s)": [2.46], "Al1–Al(s)": [2.82], "Cl3–Al(s)": [2.36], "Cl4–Al(s)": [2.28], "Cu5–Al(s)": [2.35, 2.47, 2.6, 2.6, 2.73], "Cu5–Cu(s)": [2.69, 2.83], "I6–Al(s)": [2.7]}, "own_bonds_Å": {"Al1–Cl2": 2.12, "Al1–Cl3": 2.37, "Al1–Cl4": 2.68, "Al1–I6": 2.96}, "bader_charge_e": -2.29, "bader_charges_e": {"Al1": 1.8, "Cl2": -0.79, "Cl3": -0.84, "Cl4": -0.83, "Cu5": -0.98, "I6": -0.65}, "work_function_eV": {"clean": 4.6, "with_it": 5.14}, "d_band_centre_of_the_bonded_atoms_when_clean_eV": -3.46, "largest_move_of_a_slab_atom_Å": 0.4, "wavenumbers_cm-1": "88i 24 36 38 44 62 81 96 103 109 111 146 163 172 189 253 286 509", "structure_Å": "Al1 0.00 0.00 1.97; Cl2 0.15 -0.76 3.94; Cl3 -1.21 2.02 2.22; Cl4 -2.20 -1.52 1.78; Cu5 5.80 3.57 0.10; I6 2.78 0.93 2.41; Cu(s) -0.45 0.20 -0.44; Al(s) 1.08 -1.63 -0.07; Al(s) -1.94 2.35 0.00; Al(s) -1.75 -2.07 -0.39; Cu(s) 5.41 1.87 -2.14; Al(s) 6.47 4.25 -2.05; Al(s) 4.36 5.60 -0.62; Al(s) 7.50 1.73 -0.64; Cu(s) 8.42 4.06 -0.28; Al(s) 6.97 6.04 0.09; Al(s) 3.80 2.12 0.22"}}, "notes": ["Past the top further bonds part, to give AlCl2I* + Cu* + Cl*, so the path doesn't end at the equation's products, and any backward rate follows only from detailed balance."], "run_times": ["a search for a fragment's poses with the learned potential PET-MAD (76 atoms): 786 s on 16 vCPUs (Intel Xeon).", "a search for a step's saddles with the learned potential PET-MAD (78 atoms): 1,700 s on 16 vCPUs (AMD EPYC).", "rev-vdW-DF2 search for a saddle and its ends in our DFT code, with the learned potential PET-MAD choosing the steps, 3 runs (78 atoms): 443 to 7,248 s each on 16 vCPUs (AMD EPYC, Intel Xeon).", "rev-vdW-DF2 relaxation of a slab in our DFT code (72 atoms): 53 s on 16 vCPUs (Intel Xeon).", "rev-vdW-DF2 single point on a slab in our DFT code, with a search for lower electronic states, 3 runs (72 to 78 atoms): 18 to 276 s each on 16 vCPUs (AMD EPYC, Intel Xeon).", "r²SCAN+rVV10 single point on a slab in our DFT code, with a search for lower electronic states, 2 runs (72 to 78 atoms): 152 to 266 s each on 16 vCPUs (Intel Xeon).", "optB88-vdW single point on a slab in our DFT code, with a search for lower electronic states, 2 runs (72 to 78 atoms): 28 to 119 s each on 16 vCPUs (AMD EPYC, Intel Xeon).", "RPBE single point on a slab in our DFT code, with a search for lower electronic states, 2 runs (72 to 78 atoms): 21 to 32 s each on 16 vCPUs (AMD EPYC).", "searches for saddles and their ends with a learned potential, and not DFT (78 atoms): 31 s on one shared H100.", "rev-vdW-DF2 relaxation of a held top in our DFT code, with the learned potential PET-MAD choosing the steps (78 atoms): 164 s on 16 vCPUs (Intel Xeon).", "rev-vdW-DF2 force constants of an adsorbate by finite differences in our DFT code (78 atoms): 372 s on 16 vCPUs (AMD EPYC)."]}